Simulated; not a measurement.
{"material": "amorphous SiO₂/largely crystalline HfO₂ with an oxide layer of 50% Dy and 50% Ge", "family": "dipole layers between amorphous silica and largely crystalline hafnia", "design": {"dopant": "Ge", "codopant": "Dy", "share": 50}, "added_cations_1e14_per_cm2": {"Dy": 3.63, "Ge": 3.63}, "method": "Learned potentials made this structure. NEP89 quenched the two films, and PET-MAD relaxed them, and then, with every mass set to 25 u, melted the middle of the stack at 5000 K, held it at 3200 K for 4.5 ps, cooled it to 1400 K in 9 ps and then to 100 K, and relaxed it. r²SCAN in our DFT code at 500 eV (PAW, Γ point, dipole correction) then relaxed it for up to 12 steps, towards 0.12 eV/Å. Atoms tagged 0 stayed where the potentials put them, and those tagged 2 moved as one body. The undoped stacks' and crystalline oxides' values were calculated beforehand in our DFT code, with the same PAW files. A threshold shift is the vacuum step of a blank, which is the same stack with a layer of HfO₂, less this stack's. The learned potential is poor for open 4f shells, so it melted Y in place of Dy, and only the DFT relaxation tells the two apart. There Dy is trivalent, with its 4f electrons held in the core, so their levels are left out of the gap.", "check_against_measurements": "This method missed its check: for six elements, differences between mean shifts were 0.32 V off, where 0.25 was allowed and predicting no change gives 0.44. That supports a large change's direction, and not its size. The other quantities are unchecked. Measured with Dy alone, in other stacks: about −0.25 V from a 1 nm cap, of which an unknown share reached the interface (Van Elshocht et al., Journal of Vacuum Science and Technology B 27, 209, 2009). No measured shift was compared for Ge.", "limits": "There is no silicon channel, gate metal or fixed charge, and the layer was put at the interface by hand. The potentials have no explicit long-range electrostatics. PET-MAD's energies favour large dipoles more than r²SCAN's do, so it probably exaggerates differences between layers. The slab's free faces can set its gap. The melt's height is fixed by an assumed volume for each oxide, which the added thickness mostly repeats.", "note": "This is one small glass. Its step scatters from glass to glass by 0.6 to 1.2 V, depending on the layer, so only the mean of many is a prediction. A state's shares are as our DFT code divides it among the atoms, and another division would give other shares.", "caution": "Some of these results are doubtful; see the notes after them.", "zero_of_the_shifts": "The blank only adds HfO₂ to HfO₂, which should shift nothing, yet its vacuum step lies 0.26 ± 0.05 V from that of the stack with no layer, for an unknown cause. So the zero of these shifts is unsure by about that much, and those from the blank were mostly more negative than the measured ones. This layer's mean shift is negative from the blank and positive from the stack with no layer, so the calculation doesn't show which way it moves a threshold.", "threshold_shift_of_all_cells_V": {"mean": -0.188, "standard_error": 0.068, "cells": 127, "mean_from_the_stack_with_no_layer": 0.074}, "r2SCAN": {"vacuum_step_hafnia_less_silica_eV": -1.316, "slab_gap_eV": 4.196, "highest_filled_state_shares": {"O": 0.94, "Si": 0.0, "Hf": 0.05, "Dy": 0.0, "Ge": 0.0}, "lowest_empty_state_shares": {"O": 0.4, "Si": 0.0, "Hf": 0.59, "Dy": 0.0, "Ge": 0.0}, "threshold_shift_V": 0.3, "largest_force_left_eV_per_angstrom": 0.07, "dopants": {"Dy": {"effective_coordination_number": 5.23, "oxygen_bond_angstrom": 2.259, "share_of_its_oxygens_on_Si": 0.38, "share_of_its_oxygens_on_Hf": 0.57}, "Ge": {"effective_coordination_number": 3.91, "oxygen_bond_angstrom": 1.746, "share_of_its_oxygens_on_Si": 0.38, "share_of_its_oxygens_on_Hf": 0.44}}, "Si_O_Si_bridges": 42, "oxygens_on_one_Si": 12, "O_O_bonds": 0}, "structure_from_the_learned_potentials": {"cell_angstrom": [10.5, 10.5, 29.0], "elements": "O Si O O O Si Si Si Si O O Si O O O O Si O O O O O O Si O Si O O O O O Si O O O O Si O O Si O O Si O Si Si O O O Si Si Si Si O Si Si O Si O O O Si Si O O O O O O O O O O Hf O O O Hf Hf Hf O O O Hf O O O O Hf Hf Hf Hf O Hf Hf O O O O O Hf Hf O O O Hf Hf Hf O O O O O O O Hf O O O O O O O Hf O O Hf Hf Hf O O Hf O O O O Hf O O O O O O Hf O Dy O O Dy O Ge O O O Ge Dy O O Ge Ge Dy O O O O O", "tags": "1001110111111100000110001101011101111010101110000101000111010000011100012222111221212111111121221122212122212222111211122112121221112211221122121111111111111111111111", "positions_angstrom": [[4.683, 8.162, 11.299], [4.524, 10.298, 5.718], [1.972, 4.996, 6.264], [3.615, 10.269, 10.014], [1.082, 4.493, 9.673], [5.782, 3.843, 14.684], [3.104, 3.962, 6.834], [9.805, 9.914, 13.429], [5.97, 8.021, 10.311], [0.635, 8.424, 10.332], [9.028, 10.498, 12.158], [1.217, 8.219, 11.827], [4.66, 0.013, 12.52], [6.88, 1.23, 11.346], [4.598, 0.019, 7.356], [3.506, 0.895, 5.055], [0.924, 6.164, 6.729], [7.426, 4.479, 6.111], [9.435, 8.549, 8.428], [9.932, 2.856, 15.393], [7.191, 8.948, 10.962], [1.912, 10.171, 6.66], [0.801, 6.593, 8.298], [9.848, 1.529, 6.062], [1.601, 6.671, 11.976], [9.885, 4.736, 9.599], [3.828, 8.836, 5.494], [5.766, 2.819, 13.299], [4.62, 3.964, 6.167], [2.844, 2.001, 13.6], [4.298, 8.083, 16.087], [10.347, 7.504, 9.263], [3.237, 8.404, 8.012], [7.271, 4.465, 14.674], [1.539, 8.26, 16.479], [4.172, 4.935, 10.405], [3.892, 9.585, 11.516], [7.57, 10.186, 7.311], [9.372, 3.646, 10.649], [2.565, 8.672, 6.538], [0.112, 8.518, 13.001], [9.697, 3.078, 6.469], [6.847, 2.722, 12.017], [6.29, 6.432, 10.015], [1.339, 5.587, 13.151], [2.15, 1.126, 5.938], [9.974, 0.565, 7.375], [9.91, 5.659, 6.345], [6.497, 2.114, 6.698], [2.761, 4.254, 9.827], [7.138, 0.727, 6.128], [7.86, 10.449, 11.03], [8.919, 4.444, 6.817], [8.658, 4.427, 8.435], [4.135, 9.626, 8.641], [5.739, 4.869, 9.842], [5.543, 8.826, 8.979], [2.252, 2.875, 12.382], [6.092, 4.233, 8.313], [2.415, 9.232, 12.094], [2.488, 2.455, 6.834], [8.942, 10.105, 8.193], [6.124, 3.7, 6.77], [1.508, 7.546, 6.055], [8.492, 1.073, 5.283], [6.488, 3.87, 10.928], [8.626, 0.244, 9.636], [9.575, 6.29, 10.031], [3.309, 4.565, 8.299], [6.03, 0.002, 5.182], [0.724, 1.404, 5.205], [2.723, 2.893, 10.808], [3.524, 2.764, 22.127], [5.274, 3.881, 22.409], [0.027, 5.291, 21.927], [5.267, 5.252, 23.878], [8.45, 6.614, 19.665], [7.132, 0.182, 19.79], [5.454, 3.121, 17.919], [7.027, 1.298, 23.518], [7.025, 0.041, 21.936], [6.255, 4.941, 17.998], [1.773, 0.001, 23.89], [1.309, 1.833, 15.212], [7.021, 8.015, 22.119], [5.211, 9.795, 20.151], [1.856, 9.347, 20.294], [0.067, 9.325, 18.447], [1.641, 7.924, 18.698], [3.41, 0.28, 19.763], [10.448, 5.214, 19.706], [2.021, 2.914, 18.264], [3.512, 5.292, 21.927], [9.418, 2.066, 17.493], [8.778, 3.879, 22.411], [8.771, 5.254, 23.878], [9.054, 1.29, 19.356], [3.829, 1.775, 18.495], [8.779, 0.002, 23.888], [5.274, 0.002, 23.891], [5.272, 9.132, 22.418], [3.559, 5.486, 19.793], [3.521, 0.04, 21.934], [2.929, 0.264, 15.552], [0.026, 2.764, 22.129], [3.518, 6.543, 23.512], [1.775, 3.882, 22.415], [0.1, 0.173, 19.904], [0.026, 0.042, 21.93], [0.02, 8.016, 22.122], [5.278, 2.444, 23.938], [1.767, 7.695, 23.942], [8.725, 4.191, 20.31], [5.213, 4.053, 20.277], [3.61, 4.288, 18.079], [3.526, 1.295, 23.518], [8.688, 0.437, 16.678], [8.813, 9.403, 20.331], [0.013, 6.757, 18.23], [1.777, 2.444, 23.945], [5.272, 7.692, 23.94], [1.709, 6.547, 20.132], [6.25, 10.148, 15.436], [7.019, 6.545, 23.507], [5.316, 6.693, 19.882], [7.017, 5.29, 21.923], [6.915, 5.295, 19.823], [8.772, 9.132, 22.414], [0.026, 1.293, 23.518], [0.102, 3.738, 18.31], [3.26, 9.478, 18.149], [8.89, 8.17, 18.579], [7.028, 2.766, 22.124], [8.768, 7.694, 23.939], [7.075, 9.214, 18.427], [1.868, 4.075, 20.137], [1.77, 9.132, 22.415], [3.52, 8.015, 22.128], [1.661, 1.408, 19.786], [4.682, 4.976, 14.778], [1.771, 5.252, 23.889], [8.776, 2.445, 23.945], [2.39, 4.422, 12.845], [0.02, 6.546, 23.512], [8.763, 9.168, 14.429], [4.784, 0.893, 14.402], [6.472, 1.749, 18.886], [0.892, 1.432, 17.188], [10.249, 7.465, 15.378], [5.444, 2.732, 15.872], [9.78, 3.506, 12.316], [8.266, 2.868, 12.834], [10.286, 5.034, 13.022], [3.271, 6.78, 18.143], [8.69, 4.158, 15.656], [5.148, 8.127, 18.24], [1.556, 6.229, 14.603], [8.402, 8.135, 16.609], [3.004, 9.206, 16.308], [7.82, 9.683, 15.883], [3.143, 5.546, 16.084], [2.181, 3.431, 16.163], [0.281, 0.351, 14.248], [7.989, 3.35, 17.056], [0.655, 2.458, 12.529], [9.474, 5.639, 15.82]]}, "structure_after_r2SCAN": {"cell_angstrom": [10.5, 10.5, 29.0], "elements": "O Si O O O Si Si Si Si O O Si O O O O Si O O O O O O Si O Si O O O O O Si O O O O Si O O Si O O Si O Si Si O O O Si Si Si Si O Si Si O Si O O O Si Si O O O O O O O O O O Hf O O O Hf Hf Hf O O O Hf O O O O Hf Hf Hf Hf O Hf Hf O O O O O Hf Hf O O O Hf Hf Hf O O O O O O O Hf O O O O O O O Hf O O Hf Hf Hf O O Hf O O O O Hf O O O O O O Hf O Dy O O Dy O Ge O O O Ge Dy O O Ge Ge Dy O O O O O", "tags": "1001110111111100000110001101011101111010101110000101000111010000011100012222111221212111111121221122212122212222111211122112121221112211221122121111111111111111111111", "positions_angstrom": [[4.614, 8.104, 11.252], [4.524, 10.298, 5.718], [1.972, 4.996, 6.264], [3.588, 10.248, 10.012], [1.07, 4.492, 9.659], [5.593, 3.756, 14.6], [3.104, 3.962, 6.834], [9.661, 9.798, 13.386], [5.926, 7.986, 10.297], [0.622, 8.413, 10.315], [8.93, 10.468, 12.139], [1.17, 8.178, 11.812], [4.643, -0.066, 12.496], [6.79, 1.187, 11.276], [4.598, 0.019, 7.356], [3.506, 0.895, 5.055], [0.924, 6.164, 6.729], [7.426, 4.479, 6.111], [9.435, 8.549, 8.428], [9.728, 2.742, 15.254], [7.142, 8.909, 10.949], [1.912, 10.171, 6.66], [0.801, 6.593, 8.298], [9.848, 1.529, 6.062], [1.565, 6.63, 11.938], [9.875, 4.714, 9.599], [3.828, 8.836, 5.494], [5.632, 2.726, 13.229], [4.62, 3.964, 6.167], [2.742, 1.909, 13.534], [4.025, 7.905, 15.997], [10.332, 7.489, 9.256], [3.237, 8.404, 8.012], [7.072, 4.398, 14.61], [1.272, 8.166, 16.39], [4.138, 4.884, 10.422], [3.842, 9.53, 11.503], [7.57, 10.186, 7.311], [9.37, 3.586, 10.611], [2.565, 8.672, 6.538], [0.012, 8.433, 12.946], [9.697, 3.078, 6.469], [6.741, 2.662, 11.977], [6.246, 6.402, 9.998], [1.238, 5.531, 13.078], [2.15, 1.126, 5.938], [9.974, 0.565, 7.375], [9.91, 5.659, 6.345], [6.497, 2.114, 6.698], [2.732, 4.224, 9.818], [7.138, 0.727, 6.128], [7.786, 10.417, 10.995], [8.919, 4.444, 6.817], [8.658, 4.427, 8.435], [4.135, 9.626, 8.641], [5.701, 4.843, 9.836], [5.535, 8.819, 8.969], [2.162, 2.802, 12.329], [6.092, 4.233, 8.313], [2.368, 9.187, 12.103], [2.488, 2.455, 6.834], [8.942, 10.105, 8.193], [6.124, 3.7, 6.77], [1.508, 7.546, 6.055], [8.492, 1.073, 5.283], [6.448, 3.84, 10.908], [8.599, 0.226, 9.632], [9.57, 6.271, 10.028], [3.309, 4.565, 8.299], [6.03, 0.002, 5.182], [0.724, 1.404, 5.205], [2.649, 2.835, 10.761], [3.247, 2.628, 22.015], [4.997, 3.745, 22.297], [-0.25, 5.155, 21.815], [4.99, 5.116, 23.766], [8.178, 6.48, 19.552], [6.868, 0.039, 19.675], [5.188, 2.992, 17.845], [6.75, 1.162, 23.406], [6.748, -0.095, 21.824], [6.022, 4.797, 17.886], [1.496, -0.134, 23.778], [1.127, 1.754, 15.089], [6.744, 7.879, 22.007], [4.94, 9.635, 20.021], [1.587, 9.214, 20.184], [-0.202, 9.191, 18.34], [1.375, 7.79, 18.597], [3.137, 0.144, 19.648], [10.179, 5.07, 19.587], [1.77, 2.789, 18.154], [3.235, 5.156, 21.815], [9.193, 1.903, 17.348], [8.501, 3.744, 22.3], [8.494, 5.118, 23.767], [8.789, 1.125, 19.195], [3.567, 1.638, 18.39], [8.502, -0.134, 23.776], [4.998, -0.134, 23.78], [4.995, 8.996, 22.307], [3.293, 5.358, 19.694], [3.244, -0.096, 21.823], [2.75, 0.129, 15.451], [-0.25, 2.629, 22.017], [3.241, 6.407, 23.4], [1.498, 3.746, 22.303], [-0.172, 0.033, 19.797], [-0.251, -0.094, 21.819], [-0.257, 7.88, 22.01], [5.001, 2.309, 23.826], [1.49, 7.559, 23.83], [8.461, 4.05, 20.199], [4.951, 3.914, 20.161], [3.366, 4.162, 17.99], [3.248, 1.159, 23.406], [8.454, 0.293, 16.516], [8.541, 9.257, 20.221], [-0.245, 6.623, 18.132], [1.5, 2.308, 23.833], [4.995, 7.556, 23.828], [1.439, 6.415, 20.037], [6.005, 9.946, 15.379], [6.742, 6.409, 23.396], [5.056, 6.555, 19.774], [6.74, 5.155, 21.811], [6.66, 5.163, 19.716], [8.495, 8.997, 22.303], [-0.251, 1.158, 23.407], [-0.153, 3.593, 18.203], [3.003, 9.349, 18.04], [8.632, 8.032, 18.466], [6.751, 2.63, 22.012], [8.491, 7.559, 23.827], [6.832, 9.101, 18.288], [1.607, 3.935, 20.031], [1.493, 8.997, 22.303], [3.243, 7.88, 22.016], [1.384, 1.262, 19.65], [4.481, 4.876, 14.673], [1.494, 5.117, 23.777], [8.498, 2.309, 23.833], [2.272, 4.351, 12.782], [-0.257, 6.411, 23.4], [8.576, 9.017, 14.313], [4.619, 0.802, 14.387], [6.2, 1.617, 18.812], [0.68, 1.317, 17.042], [10.043, 7.324, 15.263], [5.236, 2.638, 15.781], [9.682, 3.44, 12.296], [8.158, 2.818, 12.792], [10.181, 5.004, 12.923], [3.016, 6.655, 18.066], [8.491, 4.034, 15.567], [4.894, 8.009, 18.15], [1.406, 6.15, 14.543], [8.18, 7.973, 16.492], [2.761, 9.069, 16.199], [7.598, 9.509, 15.76], [2.962, 5.449, 16.002], [1.966, 3.351, 16.059], [0.118, 0.221, 14.227], [7.774, 3.192, 16.937], [0.559, 2.395, 12.541], [9.317, 5.487, 15.75]]}, "notes_on_the_results": {"known_limit": "Where our DFT code holds a lanthanide's 4f shell in the core, it uses pslibrary's PAW files with an added f projector. That projector was set by agreement with VASP, so a repeat in VASP isn't wholly independent. "}, "run_times": ["melt and quench of 2 cells with the learned potential PET-MAD, 64 runs (166 atoms): 1,964 to 5,375 s each on 4 vCPUs (AMD EPYC, Intel Xeon).", "r²SCAN relaxation in our DFT code, 128 runs (166 atoms): 105 to 1,311 s each on 16 vCPUs (AMD EPYC, Intel Xeon).", "HSE06 single point in our DFT code, 4 runs (166 atoms): 472 to 553 s each on 16 vCPUs (AMD EPYC)."]}